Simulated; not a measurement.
{"formula": "ZrS3", "space_group": "P2_1/m", "property": "point defect", "of": {"defect": "O on S's site", "site": ["S", "2e", 0.7375, 0.25, 0.4456]}, "method": {"name": "r²SCAN+rVV10 supercell at one k-point, searched from several starting structures in PBEsol, corrected for its size, and set against HSE06's band edges", "program": "VASP 6.6.1, with our DFT code for the band edges and the permittivity, and pydefect 0.10.1 for the correction", "known_error": "This sort of defect wasn't checked systematically, but donors' levels deeper than 0.1 eV were 0.4 eV from measured ones on average, and anion vacancies' 0.6 eV; formation energies were 0.5 eV off for Schottky and Frenkel pairs, nearly all in halides, and a like calculation of neutral oxygen vacancies was 0.8 eV off."}, "notes": ["Charges from +2 to −2 were calculated, in a supercell of 48 atoms whose images lie 9.8 Å apart. There, at one mean-value k-point, away from Γ, VASP relaxed 17 defect structures with PBEsol, and then, with r²SCAN+rVV10, the best at each charge that the defect held. A relaxation stops, often at its first step in the second functional, once it is predicted to gain under 4 meV more in the first or 8 meV in the second, and that gain is counted. One that runs out of steps may have up to 50 meV left. The size correction (after Kumagai and Oba) uses a static permittivity of 6.0 to 15.4 by axis. Of three sites it is on the one that is lowest at a charge of 0, by 0.24 and 0.26 eV in PBEsol. Its other charges were started only there, and on another site its levels may differ.", "O₂ is taken as no richer than at 1000 K and 1 bar, and all else is at 0 K.", "An electron that might trap itself beside it wasn't sought. Only the nearest neighbours are listed, so longer bonds may be left out.", "The remaining notes are on the crystal's structure and ground state.", "The gap in r²SCAN+rVV10 is typically 20 to 30% too narrow, by our tests."], "caution": "Some of these results are doubtful; see the notes after them.", "structure": {"cell": {"a": 5.147, "b": 3.637, "c": 9.014, "beta": 97.38}, "sites": [["Zr", "2e", 0.2153, 0.25, 0.3453], ["S", "2e", 0.0274, 0.25, 0.8285], ["S", "2e", 0.626, 0.25, 0.8317], ["S", "2e", 0.7375, 0.25, 0.4456]], "relaxed_in": "r²SCAN+rVV10", "starting_structure": "a calculated one from the Materials Project"}, "values": {"host_band_gap_eV": 1.98, "stable_charges": [0], "transition_levels": [], "formation_energy_with_fermi_level_at_valence_band_top_eV": {"0": 1.29}, "formation_energy_with_fermi_level_in_mid_gap_eV": 1.29, "growth_for_these_energies": {"favours_the_defect": "most", "chemical_potentials_from_elements_at_0_K_eV": {"O": -2.82, "S": 0.0}, "in_equilibrium_with": ["elemental S", "solid ZrO₂ from the Materials Project"]}}, "ground_state": {"method": "r²SCAN+rVV10", "program": "our DFT code", "energy_above_hull_meV_per_atom": 0, "magnetic_order": "none"}, "notes_on_the_results": {"notes": ["Aligned by the mean electrostatic potential, HSE06's valence-band top lies 0.35 eV below r²SCAN+rVV10's, and its conduction-band bottom 0.20 eV above r²SCAN+rVV10's, whose gap is 1.44 eV with the supercell's settings. Unless it is said below, a deep level stays put while those edges move, so its depth changes by that edge's shift.", "The defect is neutral at every Fermi level, with no level in the gap.", "At a charge of 0, it has 3 Zr at 2.13 to 2.37 Å, where S had 4 Zr at 2.61 to 2.73 Å, and lies 0.6 Å off the site.", "With the Fermi level at the valence-band top, the formation energy is 2.50 eV at a charge of +2. By these runs that charge is never stable, and in a larger cell the defect may not keep it."]}, "run_times": {"this_property": ["Our DFT code, r²SCAN single point, 2 runs (8 atoms): 8 s (60 k-points) and 21 s (210 k-points) on 4 vCPUs (Intel Xeon).", "Our DFT code, r²SCAN single point with band energies, 4 runs (8 atoms): from 9 s (60 k-points, bands at 125 k-points) to 20 s (120 k-points, bands at 4 k-points) on 4 vCPUs (Intel Xeon), summing to 58 s.", "Our DFT code, HSE06 single point with band energies (8 atoms, 96 k-points, bands at 3 k-points): 46 s on 16 vCPUs (AMD EPYC).", "Our DFT code, r²SCAN DFPT Γ-point phonons, permittivity and Born charges with their ground state (8 atoms, 96 k-points, 96-point k-mesh for the density and further k-points of its own for the field's response): 16 s on 16 vCPUs (AMD EPYC).", "pydefect, finite-size charge corrections, 14 runs: 1 to 3 s each on 4 vCPUs, summing to 26 s.", "Its runs, timed or not, include those on the perfect crystal, and any on an element, but not those behind its hull of competing phases."]}}